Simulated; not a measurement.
{"formula": "ScF3", "space_group": "R-3c", "property": "band gap under pressure", "method": {"name": "r²SCAN, from cells of slightly less and more volume with the shape and atoms relaxed, at 0 K", "program": "dft", "known_error": "In our tests of r²SCAN on nine mostly stiff crystals without moments, the gap's dE/d ln V was on average 1.0 eV from the measured one and its dE/dP 7 meV per GPa, though a soft crystal's error per GPa can be many times that."}, "notes": ["The remaining notes are on the crystal's structure and ground state.", "The gap of a halide in r²SCAN is typically 25 to 35% too narrow, by our tests."], "caution": "Some of these results are doubtful; see the notes after them.", "values": {"gap_slope_with_pressure_meV_per_GPa": null, "gap_slope_with_log_volume_eV": null, "least_direct_gap_slope_with_log_volume_eV": null, "hydrostatic_bulk_modulus_GPa": null}, "structure": {"cell": {"a": 5.622, "c": 13.968}, "sites": [["Sc", "6b", 0, 0, 0], ["F", "18e", 0.4516, 0, 0.25]], "relaxed_in": "r²SCAN", "starting_structure": "a calculated one from the Materials Project"}, "ground_state": {"method": "r²SCAN", "program": "dft", "energy_above_hull_meV_per_atom": 0, "band_gap_eV": 7.08, "magnetic_order": "none"}, "notes_on_the_results": {"notes": ["Under pressure the structure rearranges, with atoms moving by up to 0.12 Å, so the numbers that follow may be far off, and don't count as results. With 2% less and more volume (steps of 0.02 in ln V), and the shape and atoms relaxed, the pressure changes by +0.12 and −0.13 GPa, which is a bulk modulus of 6.3 GPa. Each 1% of volume changes a by 0.50% and c by 0.00%. The r²SCAN gap changes by +71 meV when squeezed and by −71 meV when stretched, so dE/d ln V is −3.55 eV and dE/dP is 567.4 meV per GPa. The gap stays direct, so the least direct gap has nearly the same slope.", "Its elastic constants didn't settle whether the structure is mechanically stable, and these results are for it with its symmetry kept."]}, "run_times": {"this_property": ["r²SCAN relaxation in a fixed cell, 4 runs (8 atoms, 7×7×7 k-mesh): from 5 s (1 step) to 8 s (4 steps) on 16 vCPUs (AMD EPYC), summing to 27 s.", "r²SCAN relaxation in a fixed cell (8 atoms, 7×7×7 k-mesh, 3 steps): 14 s on 4 vCPUs (AMD EPYC).", "r²SCAN single point with band energies, 3 runs (8 atoms, 4×4×4 k-mesh): from 6 s (bands at 39 k-points) to 6 s (bands at 35 k-points) on 4 vCPUs (AMD EPYC), summing to 18 s.", "Together these used 9.3 vCPU-minutes."]}}